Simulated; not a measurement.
{"formula": "La6NiRu2Cl3", "space_group": "C2/m", "property": "electric field gradients and quadrupole couplings", "method": {"name": "r²SCAN+rVV10", "program": "our DFT code", "known_error": "In our tests on 74 crystals, 83 quadrupole couplings of various elements lay typically 10% from the measured ones, and within 25% four times in five, though small ones can be far off."}, "notes": ["The gradients are for atoms at rest. Vzz is the tensor's principal value of largest size. A coupling is the size of eQVzz/h, for the isotope's tabulated quadrupole moment Q (Stone, IAEA, INDC(NDS)-0833, 2021). A site's number counts its element's sites in the structure's order.", "The gradient at Ni is less sure than the known error says. In our repeats of gradients over 0.3 × 10²¹ V/m² that passed our other checks, our DFT code's and VASP's sizes differed by over a quarter at 17 of 48 sites of Ni and 12 of 44 of Ir, against 4% of all others."], "caution": "Some of these results are doubtful; see the notes after them.", "values": {"sites": {"La1": {"Vzz_1e21_V_per_m2": -2.26, "asymmetry": 0.03, "isotope": "139La", "quadrupole_coupling_size_MHz": 11.3, "highest_NQR_line_MHz": 2.41}, "La2": {"Vzz_1e21_V_per_m2": -2.49, "asymmetry": 0.01, "isotope": "139La", "quadrupole_coupling_size_MHz": 12.4, "highest_NQR_line_MHz": 2.66}, "Ni": {"Vzz_1e21_V_per_m2": -4.38, "asymmetry": 0.04, "isotope": "61Ni", "quadrupole_coupling_size_MHz": 17.1, "highest_NQR_line_MHz": 8.58}, "Ru": {"Vzz_1e21_V_per_m2": -5.97, "asymmetry": 0.01, "isotope": "101Ru", "quadrupole_coupling_size_MHz": 66.4, "highest_NQR_line_MHz": 19.9}, "Cl1": {"Vzz_1e21_V_per_m2": 0.43, "asymmetry": 0.4, "Vzz_axis": "towards a neighbouring La", "isotope": "35Cl", "quadrupole_coupling_size_MHz": 0.859, "highest_NQR_line_MHz": 0.441}, "Cl2": {"Vzz_1e21_V_per_m2": 0.3, "asymmetry": 0.6, "Vzz_axis": "at 39° to its shortest bond (to La)", "isotope": "35Cl", "quadrupole_coupling_size_MHz": 0.586, "highest_NQR_line_MHz": 0.31}}}, "structure": {"cell": {"a": 7.045, "b": 12.194, "c": 7.943, "beta": 107.15}, "sites": [["La", "4i", 0.2688, 0, 0.7931], ["La", "8j", 0.2374, 0.1686, 0.2063], ["Ni", "2a", 0, 0, 0], ["Ru", "4g", 0, 0.3336, 0], ["Cl", "2d", 0, 0.5, 0.5], ["Cl", "4h", 0, 0.1691, 0.5]], "relaxed_in": "r²SCAN+rVV10", "starting_structure": "a calculated one from the Alexandria database"}, "ground_state": {"method": "r²SCAN+rVV10", "program": "our DFT code", "energy_above_hull_meV_per_atom": 0, "magnetic_order": "none"}, "notes_on_the_results": {"notes": ["By Löwdin's projections, Cl1's p orbital along the axis of Vzz holds 1.80 electrons, and the two across it 1.83 each on average; Cl2's p orbital along the axis of Vzz holds 1.80 electrons, and the two across it 1.83 each on average. These counts move charge from anions to cations, so they compare only between sites with like neighbours, and to about 0.03 electron. In our tests an imbalance of under 0.2 electron followed the gradient poorly.", "At La1, La2, Ni and Ru, a coarser mesh of k-points may change the gradient by up to a quarter, or by 0.04 × 10²¹ V/m² where it is small."]}, "run_times": {"this_property": ["Our DFT code, r²SCAN+rVV10 single point with electric field gradients, 2 runs (12 atoms): 27 s (294 k-points) and 51 s (648 k-points) on 16 vCPUs (Intel Xeon).", "Our DFT code, r²SCAN+rVV10 single point (12 atoms, 294 k-points): 64 s on 16 vCPUs (Intel Xeon).", "Together these used 38 vCPU-minutes."]}}